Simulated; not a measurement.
{"formula": "C4H2N5O6Rb", "space_group": "Pc", "property": "effective masses", "method": {"name": "r²SCAN+rVV10 without spin–orbit coupling or phonons, as the bare bands' conductivity masses, averaged over each edge's carriers at 300 K", "program": "The DFT code and BoltzTraP2 26.3.1"}, "notes": ["A carrier's mass is the harmonic mean over directions.", "The distance to the next band is the least at one k-point, among the states within 0.1 eV of the edge.", "A density-of-states mass gives the effective density of states at 300 K, and can lie under the conductivity mass where a band isn't parabolic.", "Values are capped at 50 mₑ. A heavier mass is only rough, and the interpolation's noise can make it far too light.", "Coordinates of k are in the reciprocal axes of the conventional cell.", "The remaining notes are on the crystal's structure and ground state.", "The gap in r²SCAN+rVV10 is typically 20 to 30% too narrow, by our tests."], "caution": "Some of these results are doubtful; see the notes after them.", "values": {"electron_mass_mₑ": "over 50", "electron_masses_by_direction_mₑ": {"at 13° from [10−1]": "over 50", "along b": "over 50", "at 14° from [101]": "over 50"}, "electron_density_of_states_mass_mₑ": 31, "effective_density_of_conduction_states_at_300_K_per_cm3": 4.4e+21, "conduction_bottom_at": "zone-boundary point k = (0.5, 0, 0)", "distance_to_the_next_conduction_band_eV": 0.0, "hole_mass_mₑ": 14, "hole_masses_by_direction_mₑ": {"at 18° from the normal to the bc plane": 8.1, "along b": 15, "at 18° from c": "over 50"}, "hole_density_of_states_mass_mₑ": 9.4, "effective_density_of_valence_states_at_300_K_per_cm3": 7.2e+20, "valence_top_at": "zone-boundary point k = (0.5, 0.5, 0)", "distance_to_the_next_valence_band_eV": 0.0}, "structure": {"cell": {"a": 7.883, "b": 5.096, "c": 12.103, "beta": 119.73}, "sites": [["Rb", "2a", -0.0052, 0.2073, 0.001], ["C", "2a", 0.0474, 0.2539, 0.7171], ["C", "2a", 0.2156, 0.4119, 0.8086], ["C", "2a", 0.4372, 0.3053, 0.384], ["C", "2a", 0.5558, 0.4116, 0.6111], ["O", "2a", 0.0074, 0.0602, 0.7727], ["O", "2a", 0.3358, 0.1239, 0.6045], ["O", "2a", 0.6038, 0.1724, 0.7852], ["O", "2a", 0.7126, 0.2214, 0.1098], ["O", "2a", 0.8026, 0.4062, 0.2933], ["O", "2a", 0.9561, 0.3005, 0.6032], ["N", "2a", 0.2943, 0.375, 0.9324], ["N", "2a", 0.2977, 0.3926, 0.2742], ["N", "2a", 0.4374, 0.4428, 0.4804], ["N", "2a", 0.497, 0.2272, 0.6716], ["N", "2a", 0.6958, 0.4028, 0.1764], ["H", "2a", 0.5379, 0.1476, 0.3992], ["H", "2a", 0.8891, 0.0419, 0.2088]], "relaxed_in": "r²SCAN+rVV10", "starting_structure": "a measured one from the Crystallography Open Database"}, "ground_state": {"method": "r²SCAN+rVV10", "program": "dft", "energy_above_hull_meV_per_atom": 517, "magnetic_order": "none"}, "notes_on_the_results": {"notes": ["Electrons, whose edge lies at the zone-boundary point k = (0.5, 0, 0): 96 mₑ at 13° from [10−1], 190 along b and 230 at 14° from [101], with a harmonic mean of 150. Their density-of-states mass, with all bands and valleys, is 31.1 mₑ. At the edge's own wavevector, the next band lies 0.03 eV higher. Among the states within 0.1 eV of the edge, that vertical distance falls to zero.", "Holes, whose edge lies at the zone-boundary point k = (0.5, 0.5, 0): 8.05 mₑ at 18° from the normal to the bc plane, 14.8 along b and 53 at 18° from c, with a harmonic mean of 14.2. Their density-of-states mass, with all bands and valleys, is 9.39 mₑ. At the edge's own wavevector, the next band lies 0.09 eV lower. Among the states within 0.1 eV of the edge, that vertical distance falls to zero.", "HSE06 puts the conduction bottom at zone-boundary point k = (0, 0.5, 0), so the electrons' masses may differ from these."], "on_the_method": {"known_error": "We have no test on bands as narrow as its electrons' and holes', whose masses depend strongly on the functional, and whose real carriers often hop as small polarons."}}, "run_times": {"this_property": ["r²SCAN+rVV10 single point with band energies, 4 runs (36 atoms, 24 k-points): from 15 s (bands at 39 k-points) to 75 s (bands at 320 k-points) on 16 vCPUs (AMD EPYC), summing to 3.3 min.", "BoltzTraP2, band interpolation and Boltzmann transport (36 atoms, 6 bands, 169 irreducible k-points): 3 s on 4 vCPUs (AMD EPYC).", "Together these used 53 vCPU-minutes."]}}